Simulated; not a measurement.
{"property": "core-level binding energies and their shifts (XPS)", "molecule": "Sr(C5Me5)2", "molecule_name": "bis(pentamethylcyclopentadienyl)strontium", "structure_from": "One conformer of a single free molecule, which r²SCAN+rVV10 in our DFT code relaxed from the learned potential OrbMol's. Some such vapours are largely dimers, and some of these compounds may never have been made.", "definition": "A binding energy is the energy that takes one electron out of that atom's core shell, with the other electrons relaxed and the nuclei held, as in the main line of an X-ray photoelectron spectrum (XPS). It counts from the vacuum level. A shift is this line less the other, so that a positive one is a higher binding energy. Its initial-state part is the change in the depth of the shell's Kohn–Sham level without a hole, and its final-state part is the rest, which is negative where the hole is better screened. Satellites, multiplets and vibrations are left out.", "method": "Plane-wave PAW DFT in VASP 6.6.1, in r²SCAN, HSE06, RPBE and PBEsol, all on that one structure, with a cutoff of 450 eV, real-space projectors, Gaussian smearing of 0.05 eV and a cube 20 Å wide, with the Coulomb kernel cut off. The PAW files are Sr_sv, C and H. Each energy is the difference of two self-consistent total energies, with and without the hole (ΔSCF). The hole is spherical and has no spin, and the rest of the core is frozen. The runs have no spin. The electron leaves the molecule. With a hole the bands' fillings are held, with few or no empty bands, so VASP's warnings of too few bands and of their order are expected. The energy is minimised until a step gains under 3 meV, or for at most 40 steps (twice, if those still gain over 30), in PBEsol from the ground state's orbitals, and then in each other functional from the last one's. That aims at the state which grows out of the ground state, though where the hole pulls an empty level down, electrons can drift into it. Charges are Bader's, from critic2, and count the hole's own. They're only a rough guide to a shift, since a hole makes its atom's basin swell, and the border between two atoms of one element moves easily.", "scale": "The calculation gives only differences, so each functional is made to match one measured line of each element, which no shift depends on: Sr 3d5/2 at 134.2 eV from the Fermi level in strontium (as given by the X-Ray Data Booklet), with HSE06 made to match r²SCAN on SrCp2 gas instead; C 1s at 290.84 eV in CH4 gas (as given by Wang and Chong, 2025). ", "known_errors": "Our lab check was on free molecules. r²SCAN missed 90 measured shifts between two gases or two atoms of one by 0.14 eV on average, or 7% of their mean size (HSE06 by 0.16 eV, RPBE by 0.21 eV and PBEsol by 0.17 eV), and by 0.8 at most, and had the right sign in 86 of the 86 of 0.2 eV or more. That met our own marks. It didn't cover all of this molecule's elements. The scale of Sr is set in a metallic crystal, and carries over to other materials less well. On such scales r²SCAN's binding energies of gases were off from measurements by -0.1 to +0.1 eV for Sn, -1.2 to -0.3 eV for Ti, -1.1 to -0.3 eV for Cr, +0.3 to +0.4 eV for Fe and +0.2 to +0.9 eV for Co (at most 0.3%), and no other element was tested. A distance between such a line and another element's has that error too, and shifts between like compounds should be surer. On the molecules by which we chose the PAW files, r²SCAN's shifts differed on average from those of all-electron PySCF, whose whole core relaxes, by 0.07 eV for Sr (7%; 3 molecules; 0.01 eV in the final-state part alone) and 0.05 eV for C (1%; 10 molecules; 0.03 eV in the final-state part alone). A line also depends on its structure: bonds 0.02 Å shorter moved one molecule's Hf 4f by 0.22 eV.", "lines": [{"line": "Sr 3d5/2", "atom": "Sr1", "which_is": "Sr bonded to 10 C", "atoms_like_it_with_itself": 1, "bond_lengths_ang": {"C": "2.76 to 2.76"}, "binding_energy_eV": {"r²SCAN": 138.75, "HSE06": 138.78, "RPBE": 138.76, "PBEsol": 138.75}, "shifts": [{"from": "free SrCp2's Sr bonded to 10 C", "eV": {"r²SCAN": -0.93, "HSE06": -0.9, "RPBE": -0.91, "PBEsol": -0.96}, "initial-state_part_in_r²SCAN_eV": -0.49, "final-state_part_in_r²SCAN_eV": -0.44}], "in_r²SCAN": {"bader_charge_without_and_with_the_hole_e": [1.5, 1.88]}}, {"line": "C 1s", "atom": "C2", "which_is": "C bonded to 3 H and C", "atoms_like_it_with_itself": 10, "bond_lengths_ang": {"H": [1.09, 1.09, 1.1], "C": [1.5]}, "binding_energy_eV": {"r²SCAN": 290.17, "HSE06": 290.19, "RPBE": 290.1, "PBEsol": 290.17}, "shifts": [{"from": "free CH4's C bonded to 4 H", "eV": {"r²SCAN": -0.67, "HSE06": -0.65, "RPBE": -0.74, "PBEsol": -0.67}, "initial-state_part_in_r²SCAN_eV": 0.29, "final-state_part_in_r²SCAN_eV": -0.96}], "in_r²SCAN": {"bader_charge_without_and_with_the_hole_e": [-0.01, -1.12], "range_of_the_like_atoms'_initial-state_shifts_from_this_one_eV": [-0.15, 0.09]}}, {"line": "C 1s", "atom": "C3", "which_is": "C bonded to 3 C and Sr", "atoms_like_it_with_itself": 10, "bond_lengths_ang": {"C": [1.42, 1.42, 1.5], "Sr": [2.76]}, "binding_energy_eV": {"r²SCAN": 288.78, "HSE06": 288.86, "RPBE": 288.72, "PBEsol": 288.94}, "shifts": [{"from": "free CH4's C bonded to 4 H", "eV": {"r²SCAN": -2.06, "HSE06": -1.98, "RPBE": -2.12, "PBEsol": -1.9}, "initial-state_part_in_r²SCAN_eV": -0.12, "final-state_part_in_r²SCAN_eV": -1.94}], "in_r²SCAN": {"bader_charge_without_and_with_the_hole_e": [-0.12, -1.26], "range_of_the_like_atoms'_initial-state_shifts_from_this_one_eV": [-0.01, 0.04]}}], "agreement_of_the_functionals": {"shifts_whose_sign_they_agree_on": 3, "shifts_whose_sign_they_disagree_on": 0, "their_mean_span": "0.12 eV, or 10% of the shifts' mean size"}, "structure": {"about": "In Å. The atoms with lines are numbered.", "atoms": ["Sr1 0.00 0.00 0.00", "C2 2.74 0.16 -2.52", "C3 1.51 0.91 -2.12", "C 1.60 -2.76 1.92", "C 0.84 -1.50 2.16", "C 1.42 -0.21 2.36", "C 2.88 0.09 2.36", "C 0.37 0.70 2.64", "C 0.52 2.14 3.02", "C -0.86 -0.02 2.62", "C -2.21 0.54 2.95", "C -0.56 -1.38 2.32", "C -1.55 -2.51 2.29", "H 1.91 -3.24 2.85", "H 1.01 -3.51 1.37", "H 2.52 -2.59 1.34", "H 3.07 1.16 2.21", "H 3.35 -0.19 3.32", "H 3.43 -0.45 1.58", "H 0.61 2.26 4.11", "H -0.33 2.74 2.70", "H 1.41 2.58 2.58", "H -2.41 0.51 4.03", "H -2.31 1.58 2.65", "H -3.02 -0.02 2.47", "H -1.23 -3.31 1.62", "H -2.54 -2.18 1.96", "H -1.69 -2.96 3.27", "C 2.64 2.61 -0.51", "C 1.46 2.00 -1.21", "C 0.13 2.49 -1.18", "C -0.36 3.69 -0.42", "C -0.65 1.70 -2.07", "C -2.09 1.93 -2.41", "C 0.20 0.73 -2.66", "C -0.18 -0.26 -3.72", "H 2.35 3.10 0.42", "H 3.13 3.37 -1.13", "H 3.40 1.86 -0.27", "H -0.37 4.59 -1.05", "H 0.27 3.90 0.44", "H -1.38 3.56 -0.05", "H -2.65 2.33 -1.56", "H -2.59 1.01 -2.72", "H -2.22 2.64 -3.23", "H 0.42 -1.17 -3.67", "H -1.23 -0.55 -3.65", "H -0.04 0.15 -4.73", "H 3.27 0.64 -3.34", "H 3.46 0.08 -1.70", "H 2.51 -0.86 -2.85"]}, "run_times": ["the ground state of a molecule in VASP, in PBEsol and then RPBE and then r²SCAN and then HSE06 (51 atoms): 652 s on 16 vCPUs (AMD EPYC).", "a core hole of a molecule in VASP, in PBEsol and then RPBE and then r²SCAN and then HSE06, 3 runs (51 atoms): 452 to 680 s each on 16 vCPUs (AMD EPYC)."]}